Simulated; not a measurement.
{"formula": "SrY3Al8", "space_group": "P3m1", "property": "electric field gradients and quadrupole couplings", "method": {"name": "r²SCAN", "program": "dft", "known_error": "In our tests on 74 crystals, 83 quadrupole couplings of various elements lay typically 10% from the measured ones, and within 25% four times in five, though small ones can be far off."}, "notes": ["The gradients are for atoms at rest. Vzz is the tensor's principal value of largest size. A coupling is the size of eQVzz/h, for the isotope's tabulated quadrupole moment Q (Stone, IAEA, INDC(NDS)-0833, 2021). A site's number counts its element's sites in the structure's order."], "caution": "Some of these results are doubtful; see the notes after them.", "structure": {"cell": {"a": 5.594, "c": 9.286}, "sites": [["Sr", "1a", 0, 0, 0], ["Y", "1a", 0, 0, 0.3679], ["Y", "1b", "1/3", "2/3", 0.501], ["Y", "1b", "1/3", "2/3", 0.8665], ["Al", "1c", "2/3", "1/3", 0.4356], ["Al", "1c", "2/3", "1/3", 0.9333], ["Al", "3d", 0.4964, 0.5036, 0.1919], ["Al", "3d", 0.8361, 0.1639, 0.678]], "relaxed_in": "r²SCAN", "starting_structure": "a calculated one from the Alexandria database"}, "values": {"sites": {"Sr": {"Vzz_1e21_V_per_m2": -0.61, "asymmetry": 0.0, "isotope": "87Sr", "quadrupole_coupling_size_MHz": 4.51, "highest_NQR_line_MHz": 0.752}, "Y1": {"Vzz_1e21_V_per_m2": 1.86, "asymmetry": 0.0}, "Y2": {"Vzz_1e21_V_per_m2": -0.37, "asymmetry": 0.0}, "Y3": {"Vzz_1e21_V_per_m2": -2.44, "asymmetry": 0.0}, "Al1": {"Vzz_1e21_V_per_m2": 1.53, "asymmetry": 0.0, "Vzz_axis": "along c", "isotope": "27Al", "quadrupole_coupling_size_MHz": 5.44, "highest_NQR_line_MHz": 1.63}, "Al2": {"Vzz_1e21_V_per_m2": 2.18, "asymmetry": 0.0, "Vzz_axis": "along c", "isotope": "27Al", "quadrupole_coupling_size_MHz": 7.72, "highest_NQR_line_MHz": 2.32}, "Al3": {"Vzz_1e21_V_per_m2": 0.9, "asymmetry": 0.87, "Vzz_axis": "at 30° to its shortest bond (to Al)", "isotope": "27Al", "quadrupole_coupling_size_MHz": 3.18, "highest_NQR_line_MHz": 0.859}, "Al4": {"Vzz_1e21_V_per_m2": 0.78, "asymmetry": 0.62, "Vzz_axis": "at right angles to c", "isotope": "27Al", "quadrupole_coupling_size_MHz": 2.76, "highest_NQR_line_MHz": 0.777}}}, "ground_state": {"method": "r²SCAN", "program": "dft", "energy_above_hull_meV_per_atom": 48, "magnetic_order": "none"}, "notes_on_the_results": {"notes": ["By Löwdin's projections, Al1's p orbital along the axis of Vzz holds 0.64 electrons, and the two across it 0.82 each on average; Al2's p orbital along the axis of Vzz holds 0.59 electrons, and the two across it 0.80 each on average; Al3's p orbital along the axis of Vzz holds 0.67 electrons, and the two across it 0.80 each on average. These counts move charge from anions to cations, so they compare only between sites with like neighbours, and to about 0.03 electron. In our tests such counts followed large changes of a gradient, but not always those of about 10%.", "At Sr, Y1, Y2 and Y3, a coarser mesh of k-points may change the gradient by up to a quarter, or by 0.04 × 10²¹ V/m² where it is small.", "Where the asymmetry is near 1, Vzz's sign and axis say little."]}, "run_times": {"this_property": ["r²SCAN single point with electric field gradients (12 atoms, 972 k-points): 15 s on 16 vCPUs (Intel Xeon).", "r²SCAN single point with electric field gradients (12 atoms, 450 k-points): 28 s on 4 vCPUs (Intel Xeon).", "r²SCAN single point (12 atoms, 450 k-points): 48 s on 4 vCPUs (Intel Xeon).", "Together these used 9.1 vCPU-minutes."]}}